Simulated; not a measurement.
{"material": "amorphous As₃₇Ge₃₂Te₃₁", "family": "selector and phase-change alloys", "design": {"base": "Ge", "second": "As", "second_percent": 37, "third": "Te", "third_percent": 31, "fourth": null, "fourth_percent": 0}, "nominal_atomic_percent": {"As": 37.0, "Ge": 32.0, "Te": 31.0}, "method": "One cell of this glass, which learned potentials quenched from the melt and DFT then relaxed. One cell's values scatter about the glass's. The melts were cooled under a load, which was chosen to bring six trial glasses near their measured densities. So fast a quench leaves more disorder than a real glass has, and the composition may really crystallise or unmix. The cells were relaxed in r²SCAN+rVV10 at one k-point, without spin, first by VASP and then more tightly by our DFT code, which moved this cell's atoms by up to 0.10 Å. The density, the neighbours, the spectrum and HSE06's levels are our DFT code's, of the cells as it left them. The moduli, the formation energy and any dielectric constant are VASP's, of the cells as VASP had left them. A cell counts as relaxed if no force is over 0.15 eV/Å. A learned potential proposes how the ions follow a strain or a field, and directions in which it slides are pinned. That can leave one cell's modulus a fifth too high. The moduli are Voigt's averages, an upper bound. Neighbours are counted within 0.4 Å of the sum of their covalent radii but not across four-membered rings, and their means are over the atoms. The mean bond length averages each kind of bond's median. The formation energy is from the elements' crystals and molecules, whose runs had their own cutoff and k-meshes, with no correction. The electrons' responses are plain r²SCAN's. The spectrum is our DFT code's, of independent electrons on a 2×2×2 mesh, with the empty bands raised by HSE06's shift. Tauc's line is fitted where α is 100,000 to 400,000 per cm. The index is at 1550 nm, from that spectrum alone. The index leaves out the defects' absorption, below the Tauc gap or under 0.25 eV in r²SCAN. A nearly gapless cell's index can be a fifth from the others'. In plain r²SCAN this cell's gap is 0.30 eV at Γ, but 0.14 eV on the spectrum's mesh, so a gap at Γ overstates its band gap.", "check_against_measurements": {"summary": "Against measurements on chalcogenide films and glasses, this method's mean error, and its root-mean-square error in a change, were: density 3% low and 4% (32 cases, and 1 with no value); Young's modulus 14% low and 20% (32 cases); index 7% high and 11% (18 cases); dielectric constant κ 4% high and 24% (8 cases, and 2 with no value); Tauc gap 22% low and 29% (27 cases). Over amorphous materials of all sorts, they were 1% high and 2% for 50 bond lengths, and 1% high and 13% for 53 coordination numbers. Between like materials the Tauc gap did no better than predicting no change. There were too few cases to judge dielectric constant κ. No formation energy or thermal conductivity was compared. The check didn't have our DFT code's relaxation, spectra and levels, so the errors with those are untested.", "properties": {"density": {"bar": "met", "least_change_taken_as_resolved": "10%"}, "Young's modulus": {"bar": "missed, with an error in a change of 20%, against a bar of 13% and 44% for predicting no change", "least_change_taken_as_resolved": "22%"}, "refractive index": {"bar": "missed, with an error in a change of 11%, against a bar of 3.5% and 22% for predicting no change", "least_change_taken_as_resolved": "13%"}, "mean bond length": {"bar": "missed, with an error in a change of 2.7% among films, against a bar of 2% and 22% for predicting no change", "least_change_taken_as_resolved": "4%"}, "mean coordination number": {"bar": "missed, with an error in a change of 13% (15% among films), against a bar of 10% and 69% for predicting no change", "least_change_taken_as_resolved": "17%"}}, "failed": {"Tauc gap, between like materials": "an error in a change of 29%, against a bar of 9% and 24% for predicting no change"}}, "atoms_in_the_cell": {"As": 38, "Ge": 33, "Te": 32}, "density_g_per_cm3": 5.238, "youngs_modulus_gpa": null, "mean_coordination": 3.029, "mean_bond_length_angstrom": 2.559, "formation_energy_ev_per_atom": 0.071, "refractive_index": null, "tauc_gap_ev": 0.563, "bulk_modulus_gpa": null, "shear_modulus_gpa": null, "hse06_gap_between_levels_at_gamma_ev": 0.476, "failures": ["It gave no response to a field. As VASP had left it, its gap in r²SCAN is under 0.25 eV on the spectrum's finer mesh, which is too narrow for a finite field, and its response is left out."], "structure_from_the_learned_potential": {"cubic_cell_side_angstrom": 14.322, "positions_angstrom": {"As": [[0.319, 3.49, 7.249], [3.588, 5.929, 13.603], [0.982, 8.076, 0.635], [5.143, 0.74, 3.166], [0.479, 9.41, 7.553], [10.738, 0.027, 2.779], [11.805, 9.172, 2.18], [0.353, 12.869, 5.495], [8.994, 5.771, 7.55], [6.121, 4.185, 9.053], [2.63, 3.359, 6.362], [9.929, 6.885, 5.536], [5.556, 4.738, 5.334], [7.088, 4.236, 14.16], [0.477, 10.33, 14.001], [1.642, 9.105, 2.805], [12.491, 10.795, 0.448], [5.742, 8.074, 7.283], [11.636, 5.095, 5.801], [5.466, 8.79, 1.356], [1.147, 1.668, 3.78], [3.238, 11.794, 12.36], [13.669, 12.266, 3.287], [7.255, 5.693, 3.767], [7.252, 1.957, 3.323], [1.919, 14.192, 8.538], [3.521, 0.872, 10.164], [11.449, 12.924, 6.077], [5.521, 2.689, 13.0], [6.524, 0.644, 14.028], [11.337, 9.53, 12.938], [12.491, 7.368, 12.842], [2.389, 14.001, 4.511], [11.247, 12.149, 3.772], [4.144, 6.709, 1.535], [8.78, 1.647, 14.304], [6.001, 6.1, 13.02], [3.917, 8.09, 8.973]], "Ge": [[2.994, 0.906, 6.578], [6.336, 11.923, 5.841], [8.275, 11.779, 12.072], [9.605, 2.039, 11.973], [0.209, 1.655, 8.9], [12.155, 10.413, 10.775], [0.142, 2.295, 11.279], [3.415, 10.477, 8.438], [0.926, 3.044, 14.321], [5.889, 4.986, 1.873], [6.854, 13.835, 11.859], [6.875, 2.676, 5.638], [1.854, 10.92, 10.467], [4.55, 8.347, 5.196], [10.616, 5.841, 13.335], [12.739, 5.124, 1.841], [3.451, 3.428, 14.227], [13.313, 8.795, 5.735], [4.708, 13.138, 10.881], [1.868, 7.34, 7.76], [10.125, 13.93, 0.419], [6.336, 8.02, 3.529], [7.187, 8.063, 14.077], [13.729, 9.846, 3.555], [8.502, 14.238, 3.769], [0.575, 5.395, 8.845], [6.98, 5.817, 10.766], [12.961, 7.429, 0.958], [7.076, 9.591, 12.095], [12.041, 1.425, 11.501], [13.327, 8.667, 9.383], [6.584, 5.766, 7.257], [7.653, 9.817, 7.173]], "Te": [[2.137, 11.329, 1.483], [3.495, 4.17, 8.77], [0.67, 0.762, 1.419], [4.468, 9.442, 12.36], [10.929, 9.047, 6.764], [0.894, 4.763, 11.462], [9.913, 11.564, 9.985], [8.073, 9.673, 4.478], [13.946, 12.26, 10.248], [1.967, 0.619, 12.281], [11.037, 4.009, 3.473], [13.227, 0.736, 5.491], [12.018, 0.912, 8.917], [2.535, 6.757, 5.265], [8.075, 1.002, 10.122], [4.033, 3.297, 2.519], [13.693, 6.368, 4.875], [9.165, 3.192, 6.886], [11.869, 3.699, 14.143], [9.148, 6.837, 0.99], [8.848, 11.648, 0.273], [8.084, 8.148, 10.154], [3.717, 10.801, 5.577], [12.427, 6.261, 8.951], [9.409, 4.642, 11.239], [5.744, 11.613, 9.043], [0.937, 4.699, 2.127], [6.485, 12.644, 3.123], [1.102, 8.443, 11.047], [8.995, 13.79, 6.321], [5.619, 0.694, 6.992], [12.199, 13.678, 13.116]]}}, "structure_relaxed_by_dft": {"cubic_cell_side_angstrom": 14.353, "positions_angstrom": {"As": [[0.564, 3.443, 7.393], [3.601, 5.938, 13.524], [0.928, 8.081, 0.504], [5.296, 0.621, 4.037], [0.487, 9.476, 7.561], [10.794, 0.039, 2.899], [11.819, 9.184, 2.153], [0.198, 12.93, 5.576], [9.087, 6.092, 7.482], [6.33, 4.348, 8.903], [2.957, 3.269, 6.706], [10.08, 7.02, 5.404], [5.763, 4.801, 5.287], [7.06, 4.239, 14.124], [0.416, 10.343, 13.965], [1.61, 9.043, 2.688], [12.441, 10.822, 0.41], [5.756, 8.338, 7.212], [11.732, 5.192, 5.78], [5.4, 8.746, 1.3], [0.853, 1.705, 3.802], [3.224, 11.676, 12.498], [13.659, 12.312, 3.328], [7.355, 5.645, 3.627], [7.302, 2.018, 3.766], [1.823, 14.141, 8.728], [3.603, 0.697, 10.231], [11.453, 12.798, 6.196], [5.527, 2.683, 12.955], [6.464, 0.666, 14.11], [11.27, 9.521, 12.968], [12.471, 7.376, 12.835], [2.137, 14.12, 4.544], [11.219, 12.139, 3.831], [4.117, 6.642, 1.441], [8.698, 1.655, 0.011], [6.031, 6.099, 12.948], [3.913, 8.319, 8.905]], "Ge": [[2.85, 0.742, 6.724], [5.844, 11.802, 5.718], [8.294, 11.787, 12.141], [9.534, 2.0, 11.993], [0.352, 1.735, 9.201], [12.164, 10.424, 10.824], [0.276, 2.366, 11.694], [3.272, 10.722, 8.276], [0.971, 2.848, 14.316], [5.848, 4.928, 1.839], [6.8, 13.787, 11.984], [6.97, 2.815, 6.127], [1.926, 10.89, 10.47], [4.612, 8.293, 5.077], [10.558, 5.879, 13.244], [12.754, 5.115, 1.754], [3.474, 3.424, 14.181], [13.408, 8.868, 5.683], [4.699, 12.987, 10.987], [1.931, 7.437, 7.709], [10.061, 13.996, 0.528], [6.395, 7.944, 3.41], [7.138, 8.065, 14.05], [13.768, 9.875, 3.488], [8.619, 0.002, 4.031], [0.691, 5.48, 8.842], [7.096, 5.916, 10.712], [12.956, 7.428, 0.922], [7.114, 9.603, 12.092], [12.052, 1.57, 11.639], [13.368, 8.697, 9.397], [6.666, 6.049, 7.138], [7.615, 10.205, 6.761]], "Te": [[2.099, 11.304, 1.468], [3.715, 4.129, 9.096], [0.34, 0.723, 1.504], [4.514, 9.368, 12.278], [11.006, 9.167, 6.649], [0.903, 4.893, 11.438], [9.951, 11.677, 10.051], [8.178, 9.68, 4.124], [13.993, 12.253, 10.418], [2.212, 0.457, 12.426], [11.117, 4.051, 3.466], [12.965, 0.673, 5.609], [12.183, 1.08, 9.038], [2.622, 6.671, 5.265], [7.878, 1.006, 10.221], [4.074, 3.151, 2.403], [13.826, 6.446, 4.828], [9.41, 3.523, 7.006], [11.784, 3.732, 14.1], [9.12, 6.852, 0.887], [8.891, 11.652, 0.325], [8.266, 8.226, 10.163], [3.65, 10.698, 4.735], [12.529, 6.271, 8.909], [9.452, 4.627, 11.144], [5.775, 11.536, 9.175], [0.929, 4.682, 1.94], [6.601, 12.702, 3.284], [1.056, 8.459, 11.107], [9.065, 13.754, 6.535], [5.443, 14.329, 6.705], [12.102, 13.764, 13.212]]}}, "structure_as_vasp_had_left_it": {"cubic_cell_side_angstrom": 14.367, "positions_angstrom": {"As": [[0.574, 3.441, 7.406], [3.603, 5.95, 13.526], [0.931, 8.085, 0.49], [5.291, 0.647, 4.08], [0.499, 9.494, 7.565], [10.791, 0.035, 2.914], [11.827, 9.187, 2.15], [0.208, 12.917, 5.573], [9.099, 6.12, 7.488], [6.344, 4.341, 8.898], [2.975, 3.265, 6.729], [10.085, 7.05, 5.399], [5.78, 4.807, 5.284], [7.072, 4.25, 14.123], [0.416, 10.352, 13.97], [1.614, 9.044, 2.68], [12.451, 10.832, 0.407], [5.77, 8.359, 7.224], [11.741, 5.221, 5.778], [5.399, 8.756, 1.299], [0.831, 1.69, 3.805], [3.221, 11.691, 12.515], [13.681, 12.325, 3.313], [7.374, 5.653, 3.619], [7.32, 2.021, 3.829], [1.816, 14.15, 8.755], [3.602, 0.698, 10.254], [11.475, 12.766, 6.191], [5.535, 2.692, 12.95], [6.462, 0.678, 14.127], [11.274, 9.529, 12.977], [12.481, 7.384, 12.838], [2.142, 14.133, 4.554], [11.236, 12.139, 3.816], [4.118, 6.648, 1.438], [8.7, 1.666, 0.017], [6.036, 6.114, 12.952], [3.924, 8.323, 8.918]], "Ge": [[2.848, 0.735, 6.747], [5.819, 11.808, 5.688], [8.3, 11.804, 12.157], [9.535, 2.006, 12.006], [0.354, 1.741, 9.227], [12.175, 10.434, 10.834], [0.267, 2.374, 11.733], [3.291, 10.731, 8.287], [0.99, 2.831, 14.328], [5.86, 4.935, 1.83], [6.804, 13.806, 12.004], [6.973, 2.835, 6.184], [1.929, 10.906, 10.478], [4.621, 8.294, 5.088], [10.564, 5.888, 13.248], [12.766, 5.119, 1.75], [3.486, 3.435, 14.182], [13.429, 8.891, 5.684], [4.703, 13.0, 11.004], [1.938, 7.446, 7.717], [10.06, 14.014, 0.536], [6.403, 7.954, 3.41], [7.143, 8.08, 14.061], [13.785, 9.883, 3.477], [8.617, 14.349, 4.058], [0.694, 5.486, 8.849], [7.099, 5.929, 10.71], [12.971, 7.433, 0.915], [7.12, 9.619, 12.1], [12.054, 1.575, 11.657], [13.384, 8.71, 9.4], [6.675, 6.063, 7.139], [7.624, 10.261, 6.754]], "Te": [[2.109, 11.309, 1.462], [3.728, 4.131, 9.121], [0.36, 0.699, 1.499], [4.517, 9.373, 12.288], [11.022, 9.193, 6.656], [0.901, 4.904, 11.449], [9.964, 11.706, 10.067], [8.18, 9.713, 4.108], [14.004, 12.268, 10.424], [2.224, 0.433, 12.459], [11.124, 4.063, 3.468], [12.978, 0.646, 5.634], [12.195, 1.077, 9.053], [2.631, 6.665, 5.272], [7.881, 1.008, 10.23], [4.092, 3.143, 2.389], [13.844, 6.462, 4.822], [9.43, 3.545, 7.026], [11.787, 3.737, 14.11], [9.131, 6.866, 0.885], [8.896, 11.663, 0.332], [8.283, 8.241, 10.173], [3.623, 10.689, 4.721], [12.543, 6.281, 8.908], [9.46, 4.635, 11.145], [5.798, 11.542, 9.204], [0.928, 4.671, 1.94], [6.569, 12.741, 3.266], [1.061, 8.469, 11.115], [9.066, 13.672, 6.549], [5.439, 14.313, 6.731], [12.107, 13.78, 13.235]]}}, "electronic_dielectric_constant": null, "notes_on_the_results": {"why_null": "Values of refractive_index that aren't known to be sound are left out. Values of youngs_modulus_gpa, bulk_modulus_gpa and shear_modulus_gpa that aren't known to be sound are left out."}, "run_times": ["melt and quench on a learned NEP in LAMMPS, and an anneal on PET-MAD-S 1.6, 6 runs (97 to 103 atoms): 855 to 1,294 s each on 4 vCPUs (AMD EPYC).", "r²SCAN+rVV10 relaxation in our DFT code, 6 runs (97 to 103 atoms): 101 to 264 s each on 8 vCPUs (AMD EPYC, Intel Xeon).", "r²SCAN optical spectrum and HSE06 levels in our DFT code, 6 runs (97 to 103 atoms): 97 to 407 s each on 16 vCPUs (AMD EPYC, Intel Xeon)."]}